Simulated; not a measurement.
{"formula": "Ca4AgO5", "space_group": "I4/m", "property": "band gap", "method": {"name": "HSE06, without phonons or spin–orbit coupling", "program": "dft", "known_error": "In our tests HSE06 closed several narrow gaps, of up to 0.3 eV, and an optical one of 0.75 eV. A zero can also be false where the real crystal has a lower symmetry."}, "notes": ["The calculation keeps the crystal's symmetry, so it could miss a gap that needs orbitals or charges to order, or atoms to pair.", "The remaining notes are on the crystal's structure and ground state.", "Without a U, r²SCAN can turn an insulating oxide or halide with moments into a metal.", "r²SCAN can give a metal moments that are too large, or that the real one lacks, and can choose the wrong order."], "caution": "Some of these results are doubtful; see the notes after them.", "structure": {"cell": {"a": 7.579, "c": 4.702}, "sites": [["Ag", "2a", 0, 0, 0], ["Ca", "8h", 0.2004, 0.3957, 0], ["O", "2b", 0, 0, 0.5], ["O", "8h", 0.1032, 0.6921, 0]], "relaxed_in": "r²SCAN", "starting_structure": "a calculated one from the Alexandria database"}, "values": {"band_gap_eV": 0.0}, "ground_state": {"method": "r²SCAN", "program": "dft", "energy_above_hull_meV_per_atom": 41, "band_gap_eV": 0.0, "magnetic_order": "ferromagnetic", "kind_of_order_is_decided_in_this_method": false}, "notes_on_the_results": {"notes": ["HSE06 loses the moments that r²SCAN has, so its result is for a state without any.", "The remaining notes are on the crystal's structure and ground state.", "The magnetic order is undecided, since the lowest states are too close to rank with confidence."]}, "run_times": {"this_property": ["HSE06 single point with band energies, 2 runs (10 atoms, 6×6×6 k-mesh, bands at 6 k-points, spin-polarised): 5.1 to 6.2 min each on 16 vCPUs (AMD EPYC).", "PBEsol+U single point, 2 runs (10 atoms, 3×3×3 k-mesh, spin-polarised): 5 to 9 s each on 4 vCPUs (AMD EPYC).", "PBEsol+U search for the lowest filling of the orbitals (10 atoms, 3×3×3 k-mesh, spin-polarised, light settings): 4 s on 4 vCPUs (AMD EPYC).", "Together these used 3.0 vCPU-hours."]}}